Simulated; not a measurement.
{"formula": "MnPt3O6", "space_group": "Cmmm", "property": "surface energy and band edges", "of": {"face": "(1 0 0)", "termination": "half a plane of O, with half a plane of Pt at 0.28 Å, half a plane of O at 0.56 Å and MnPtO2 at 2.07 Å beneath it as cut"}, "method": {"name": "r²SCAN on a slab, with HSE06 for the band edges that are marked so", "program": "dft", "known_error": "Magnets with a gap are untested, and on ten faces of other crystals ionisation energies were on average 0.8 eV too low in r²SCAN and 0.4 eV off in HSE06, and up to 1.7 and 1.1 too low."}, "notes": ["The slab was started in the crystal's magnetic order, and no other was tried at the face.", "The band edges are the crystal's own, and leave out the face's states in the gap.", "The moments are sizes, for each element's outermost atoms, however deep those lie. Each is within a sphere whose radius is about 0.4 of its atom's shortest bond, so a change in that bond at the face changes the value by that alone.", "The cut isn't flat, but goes round some atoms.", "The cut breaks 12.5 Pt–O (1.98 to 2.04 Å) and 6.3 Mn–O (2.43 Å) bonds per nm², for the two new faces together.", "The slab's atoms weren't shaken in DFT, so any distortion that orders the orbitals at the face may have been missed. In our tests with a U on six faces whose ions have a choice of orbitals, shaking lowered two surface energies, by 12 and 23%.", "The slab is bare and stoichiometric. A learned potential (PET-OMat) chose its cut and starting positions, from which r²SCAN relaxed it, with its middle held. A reconstruction may have been missed.", "The values leave out spin–orbit coupling.", "The remaining notes are on the crystal's structure and ground state.", "r²SCAN can choose the wrong magnetic order, or give one to a crystal that really has none."], "caution": "Some of these results are doubtful; see the notes after them.", "structure": {"cell": {"a": 7.147, "b": 10.03, "c": 3.181}, "sites": [["Mn", "2a", 0, 0, 0], ["Pt", "2b", 0.5, 0, 0], ["Pt", "4f", 0.25, 0.25, 0.5], ["O", "4j", 0, 0.152, 0.5], ["O", "8p", 0.2109, 0.3723, 0]], "relaxed_in": "r²SCAN", "starting_structure": "a calculated one from the Materials Project", "slab": {"atoms": 100, "thickness_A": 17.9, "surface_cell": {"a": 6.36, "b": 10.03, "gamma": 90.0}}}, "values": {"surface_energy_J_per_m2": 1.68, "ionisation_energy_eV": 5.89, "electron_affinity_eV": 5.38, "ionisation_energy_hse06_eV": 6.31, "electron_affinity_hse06_eV": 5.04, "gap_at_face_eV": 0.18, "empty_surface_states_below_conduction_bottom_eV": 0.33, "tensile_surface_stress_averaged_over_directions_N_per_m": 4.0, "outer_atoms_move_out_from_slab_middle_A": {"O": -0.24}, "moment_within_spheres_of_topmost_atoms_μB": {"Mn": 3.45}, "their_moment_within_spheres_in_the_crystal_μB": {"Mn": 4.21}}, "ground_state": {"method": "r²SCAN", "program": "dft", "energy_above_hull_meV_per_atom": 63, "magnetic_order": "antiferromagnetic"}, "notes_on_the_results": {"notes": ["HSE06 was run on a mesh that is coarse for a slab with no gap, so its band edges are less sure.", "In r²SCAN+U (U = 1.7 eV on Mn) the crystal has a gap of 0.49 eV. Here it's relaxed and cut without the U, which our slabs keep only for closed shells, or for magnets with a clear gap. The slab's d or f electrons may still have settled in other orbitals than the crystal's, which isn't checked directly.", "Another cut of this face gives 1.78 J/m².", "The remaining notes are on the crystal's structure and ground state.", "Without a U, the gap in r²SCAN of a compound with moments on an open d shell can be several times too narrow."]}, "run_times": {"this_property": ["The learned potential PET-OMat, first guess at the structure, which DFT may not use (20 atoms): 8 s on 4 vCPUs (AMD EPYC).", "The learned potential PET-OMat, screening and relaxations of candidate slabs, 5 runs: from 48 s (at most 96 atoms, 1 face) to 3.5 min (at most 96 atoms, 9 faces) on 16 vCPUs (AMD EPYC), summing to 11 min.", "r²SCAN relaxation in a fixed cell, 11 runs (spin-polarised, cell with vacuum): from 78 s (40 atoms, 36 k-points, 7 steps) to 12 min (100 atoms, 24 k-points, 6 steps) on 16 vCPUs, summing to 57 min.", "r²SCAN single point, 20 runs (spin-polarised): from 18 s (20 atoms, 150 k-points) to 12 min (100 atoms, 54 k-points, cell with vacuum) on 16 vCPUs, summing to 71 min.", "HSE06 single point with band energies (20 atoms, 36 k-points, bands at 4 k-points, spin-polarised): 93 s on 16 vCPUs (Intel Xeon).", "r²SCAN single point with band energies, 2 runs (20 atoms, bands at 1 k-point, spin-polarised): 18 s (36 k-points) and 26 s (75 k-points) on 4 vCPUs (Intel Xeon).", "r²SCAN single point with band energies, 2 runs (100 atoms, bands at 14 k-points, spin-polarised, cell with vacuum): 4.9 min (15 k-points) and 5.5 min (54 k-points) on 16 vCPUs.", "HSE06 single point, 4 runs (spin-polarised, cell with vacuum): from 6.0 min (40 atoms, 9 k-points) to 28 min (60 atoms, 8 k-points) on 16 vCPUs, summing to 51 min.", "Together these used 54 vCPU-hours.", "These runs were for 5 cuts of its faces together."]}}